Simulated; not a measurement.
{"formula": "KTl2TaSe4", "space_group": "I-42m", "property": "electric field gradients and quadrupole couplings", "method": {"name": "r²SCAN+rVV10", "program": "dft", "known_error": "In our tests on 74 crystals, 83 quadrupole couplings of various elements lay typically 10% from the measured ones, and within 25% four times in five, though small ones can be far off."}, "notes": ["The gradients are for atoms at rest. Vzz is the tensor's principal value of largest size. A coupling is the size of eQVzz/h, for the isotope's tabulated quadrupole moment Q (Stone, IAEA, INDC(NDS)-0833, 2021).", "Spin–orbit coupling is left out, which can move the gradients at and beside Tl and Ta. In our tests it moved some heavy elements' by next to nothing, and Bi's in Bi₂Se₃ by over half.", "We haven't compared a gradient at Tl with measurement, so the known error doesn't cover it.", "The remaining notes are on the crystal's structure and ground state.", "The gap in r²SCAN+rVV10 is typically 20 to 30% too narrow, by our tests.", "With spin–orbit coupling a gap in r²SCAN+rVV10 is usually too narrow, so it needn't be nearer the real one than the gap without."], "caution": "Some of these results are doubtful; see the notes after them.", "values": {"sites": {"K": {"Vzz_1e21_V_per_m2": -2.14, "asymmetry": 0.0, "Vzz_axis": "along c", "isotope": "39K", "quadrupole_coupling_size_MHz": 3.11, "highest_NQR_line_MHz": 1.56}, "Tl": {"Vzz_1e21_V_per_m2": -13.1, "asymmetry": 0.14}, "Ta": {"Vzz_1e21_V_per_m2": 8.06, "asymmetry": 0.0, "isotope": "181Ta", "quadrupole_coupling_size_MHz": 618, "highest_NQR_line_MHz": 132}, "Se": {"Vzz_1e21_V_per_m2": -5.41, "asymmetry": 0.81}}}, "structure": {"cell": {"a": 7.874, "c": 7.923}, "sites": [["K", "2a", 0, 0, 0], ["Tl", "4c", 0, 0.5, 0], ["Ta", "2b", 0, 0, 0.5], ["Se", "8i", 0.1792, 0.1792, 0.331]], "relaxed_in": "r²SCAN+rVV10", "starting_structure": "a calculated one from the Open Quantum Materials Database"}, "ground_state": {"method": "r²SCAN+rVV10", "program": "dft", "energy_above_hull_meV_per_atom": 0, "magnetic_order": "none"}, "notes_on_the_results": {"notes": ["Where the asymmetry is near 1, Vzz's sign and axis say little."]}, "run_times": {"this_property": ["r²SCAN+rVV10 single point with electric field gradients (8 atoms, 192 k-points): 18 s on 4 vCPUs (AMD EPYC)."]}}